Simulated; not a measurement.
{"formula": "Ba4Sc3UO12", "space_group": "Im-3m", "property": "orbital make-up of the electronic states", "method": {"name": "r²SCAN, with Löwdin's projections of the states", "program": "our DFT code", "known_error": "In our tests on 61 crystals, our DFT code and VASP agreed within 0.05 eV on a centre and 1 point on a share nine times in ten, but another choice of orbitals often changes a share by 10 to 60% of itself, and typically moves a centre by 0.1 eV, or by 0.3 for an early metal's d and 0.7 for a metal's p."}, "notes": ["Our DFT code projects the states on free atoms' orbitals, made orthogonal by Löwdin's method, and our own script averages over energy, so counts and shares are approximate.", "A shell's centre is the mean energy of the middle 80% of its filled states, over all its element's atoms, and its marks are the means around their 10% and 90% points. Its count includes its share of the bonds, so a formally empty shell has one too.", "What a shell has below the lowest energy that is counted, as in the 2s bands of N, O and F, is left out, so its count can be short.", "Energies are from the Fermi level, and states are counted down to −12 eV, or −17 for Ba 5p. A shell may have gaps between its marks, so its centre is a mean and needn't be a level. Weight in a distant band can pull a mark far out, and the centre too.", "In reality the 5f states of U are much changed by spin–orbit coupling and by correlation, which are left out, so their figures are only a rough guide.", "Densities of states are of both spins, and are converged to about 5%, except beside narrow peaks and in dips. Those at the Fermi level are averaged over about 0.1 eV, so beside a steep edge they take in its tail.", "The rest of the states lies in shells that aren't named, such as most elements' outer s, or in no orbital, as between the atoms. Most metals' empty p shells aren't projected on, so their neighbours' counts and shares take in part of that weight.", "The empty d shell of Ba is projected on for the shares, and not for the counts.", "The d shells of Ba, Sc and U are wide enough to take in part of the neighbours' states, so their weight in the filled states and at the Fermi level can be too high.", "These states are calculated without spin–orbit coupling, which would split Ba 5p.", "The remaining notes are on the crystal's structure and ground state.", "Without a U, r²SCAN can turn an insulating oxide or halide with moments into a metal.", "r²SCAN can give a metal moments that are too large, or that the real one lacks, and can choose the wrong order."], "caution": "The crystal's structure or ground state is in some doubt; see the notes after the results.", "structure": {"cell": {"a": 8.409}, "sites": [["Ba", "8c", 0.25, 0.25, 0.25], ["Sc", "6b", 0, 0.5, 0.5], ["U", "2a", 0, 0, 0], ["O", "12d", 0.25, 0, 0.5], ["O", "12e", 0.2453, 0, 0]], "relaxed_in": "r²SCAN", "starting_structure": "a calculated one from the Alexandria database"}, "values": {"filled_shells": {"Ba 5p": {"electrons_per_atom": 5.9, "centre_eV": -10.89, "lower_mark_eV": -11.2, "upper_mark_eV": -10.1}, "Sc 3d": {"electrons_per_atom": 1.2, "centre_eV": -2.09, "lower_mark_eV": -3.9, "upper_mark_eV": -0.9}, "U 6d": {"electrons_per_atom": 1.9, "centre_eV": -3.82, "lower_mark_eV": -7.3, "upper_mark_eV": -3.0}, "U 5f": {"electrons_per_atom": 2.5, "centre_eV": -2.61, "lower_mark_eV": -3.2, "upper_mark_eV": -1.2}, "O 2p": {"electrons_per_atom": 5.0, "centre_eV": -1.85, "lower_mark_eV": -3.7, "upper_mark_eV": -0.4}}, "states_at_the_fermi_level_per_eV_per_atom": 0.67, "mean_states_per_eV_per_atom_in_ranges_from_the_fermi_level": {"−1.5 to 0 eV": 0.87, "−0.3 to 0 eV": 0.73, "0 to 0.3 eV": 0.17, "0 to 1.5 eV": 0.033}, "shares_at_the_fermi_level_percent": {"O 2p": 92, "Ba 5d": 2, "Sc 3d": 2, "U 5f": 1, "the rest": 3}, "states_at_the_fermi_level_per_eV_per_atom_of_its_element": {"Ba 5d": 0.084, "Sc 3d": 0.08, "U 6d": 0.013, "U 5f": 0.14, "O 2p": 1.03}}, "ground_state": {"method": "r²SCAN", "program": "our DFT code", "energy_above_hull_meV_per_atom": 50, "magnetic_order": "ferromagnetic"}, "notes_on_the_results": {"notes": ["Within 1.5 eV of the Fermi level the density of states, per eV and atom and averaged over about 0.1 eV, is highest (1.40) at the lower end of that range. Unaveraged, it is under 0.002, as in a gap or a very light band, from about +0.08 to +1.63 eV.", "The remaining notes are on the crystal's structure and ground state.", "The ground state's Fermi level lies less than 0.1 eV below a gap of about 1.5 eV, with 1 hole between them for every 20 atoms. A functional without exact exchange, or a high symmetry, can spread out a carrier that the real crystal traps."]}, "run_times": {"this_property": ["Our DFT code, r²SCAN single point with density of states, 2 runs (20 atoms, 6×6×6 k-mesh, 11×11×11 k-mesh for the density of states, spin-polarised): 71 to 88 s each on 16 vCPUs (Intel Xeon).", "Of these, the runs added for the analysis of the shells (methods run: r²SCAN) used 23 vCPU-minutes.", "Of these, the runs added for the analysis of the Fermi level (methods run: r²SCAN) used 19 vCPU-minutes.", "A calculation may also rest on runs that weren't added for it."]}}